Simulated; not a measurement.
{"formula": "NbRh2Au", "space_group": "Pmmn", "property": "Mössbauer parameters", "of": {"nucleus": "197Au"}, "method": {"name": "r²SCAN", "program": "dft", "known_error": "Those of linear gold(I) were 11 to 38% too small, and those of square-planar gold(III) up to 1.9 mm/s off, most of all where the measured one is near zero."}, "notes": ["Spin–orbit coupling is left out, which can move the gradients at and beside Au. In our tests it moved some heavy elements' by next to nothing, and Bi's in Bi₂Se₃ by over half.", "The line was fitted to shifts from −1.47 to +2.45 mm/s, so one outside that range may be further off."], "values": {"sites": {"Au": {"isomer_shift_mm_per_s": null, "quadrupole_splitting_mm_per_s": 0.7, "Vzz_1e21_V_per_m2": 6.15, "asymmetry": 0.67, "Vzz_axis": "along b (towards a neighbouring Nb)"}}}, "structure": {"origin_choice": 2, "cell": {"a": 4.473, "b": 5.75, "c": 4.779}, "sites": [["Nb", "2a", 0.25, 0.25, 0.191], ["Rh", "4e", 0.25, 0.0037, 0.6773], ["Au", "2b", 0.25, 0.75, 0.1766]], "relaxed_in": "r²SCAN", "starting_structure": "a calculated one from the Alexandria database"}, "ground_state": {"method": "r²SCAN", "program": "dft", "energy_above_hull_meV_per_atom": 28, "magnetic_order": "none"}, "notes_on_the_results": {"notes": ["The parameters are for atoms at rest. Velocities are for the γ ray of 77.3 keV. The splitting has the sign of eQVzz, for the ground level's tabulated quadrupole moment Q of +547 mb (Stone, IAEA, INDC(NDS)-0833, 2021).", "At Au the isomer shift comes out as +3.68 mm/s.", "By Löwdin's projections in the DFT code, Au's d orbitals hold 9.53 electrons, and dxy + dx²−y² − (dxz + dyz)/2 − dz² is +0.02, with z along the axis of Vzz. These counts move charge from anions to cations, so they compare only between sites with like neighbours, and to about 0.03 electron. A positive imbalance makes Vzz more positive, but uneven p orbitals, which aren't counted, often outweigh it.", "The isomer shift is against a source in Pt, from the density at the nucleus by a straight line that is fitted to the measured shifts of 12 sites. It misses those by nearly a fifth of their range, so the shift isn't given as a value."]}, "run_times": {"this_property": ["r²SCAN single point with electric field gradients (8 atoms, 3,120 k-points): 3.2 min on 4 vCPUs (Intel Xeon).", "r²SCAN single point with electric field gradients on a coarser k-mesh as a check (8 atoms, 1,440 k-points): 95 s on 4 vCPUs (Intel Xeon).", "r²SCAN single point (8 atoms, 672 k-points): 33 s on 4 vCPUs (AMD EPYC).", "Together these used 22 vCPU-minutes."]}}